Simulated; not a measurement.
{"formula": "KMnInI4", "space_group": "P2_1/m", "property": "magnetic ordering temperature, exchange couplings and magnons", "method": {"name": "r²SCAN+U+rVV10 (U = 1.7 eV on Mn) fit to collinear orders' energies, with a classical Monte Carlo", "program": "The DFT code and UppASD 6.0.2", "known_error": "On oxides and fluorides with a U it was mostly too low, and came within a quarter of the measured ordering temperature for 7 of 9 in our first test but only 1 of 11 in a second, where it gave 0.1 to 2 times the measured one, and it was far too high for a ferromagnetic iodide."}, "notes": ["These values belong to the calculated collinear order, which may well not be the real one, and another order would have others.", "The couplings are from the energies of collinear orders, with the relaxed crystal held. 17 runs were made, in cells of up to 28 atoms. The k-meshes have 8 to 27 points.", "The model leaves out anisotropy, which can hold a collinear order against a small gain.", "The Curie–Weiss temperature is much rougher than an ordering temperature, and can have the wrong sign where couplings compete.", "A coupling's neighbours are the number of such pairs that an atom of its first site has, on average.", "With the same couplings, quantum spins S would have mean-field and Curie–Weiss temperatures (S + 1)/S times as large as these classical ones.", "With a U the couplings and magnons may still be too strong. Classical spins order too low, which can hide that in the temperature.", "The values leave out spin–orbit coupling.", "The remaining notes are on the crystal's structure and ground state.", "In our tests on five chlorides and bromides, the gap in r²SCAN with a U was up to 1.5 eV too narrow.", "r²SCAN+U+rVV10 can choose the wrong magnetic order, or give one to a crystal that really has none."], "caution": "Some of these results are doubtful; see the notes after them.", "values": {"neel_temperature_K": null, "mean_field_temperature_K": null, "curie_weiss_temperature_K": -6.8, "model_keeps_the_order": false, "magnon_bandwidth_meV": null, "mean_spins_with_what_they_induce_μB": {"Mn": 5.0}, "chief_couplings": [{"pair": "Mn–Mn", "distance_Å": 6.18, "neighbours": 2, "spins": "opposed", "J_meV": -0.23}, {"pair": "Mn–Mn", "distance_Å": 6.97, "neighbours": 2, "spins": "opposed", "J_meV": -0.05}, {"pair": "Mn–Mn", "distance_Å": 7.14, "neighbours": 2, "spins": "opposed", "J_meV": -0.05}, {"pair": "Mn–Mn", "distance_Å": 7.91, "neighbours": 2, "spins": "parallel", "J_meV": -0.1}, {"pair": "Mn–Mn", "distance_Å": 8.0, "neighbours": 2, "spins": "parallel", "J_meV": -0.24}, {"pair": "Mn–Mn", "distance_Å": 8.95, "neighbours": 2, "spins": "opposed", "J_meV": -0.15}, {"pair": "Mn–Mn", "distance_Å": 9.31, "neighbours": 2, "spins": "parallel", "J_meV": -0.06}]}, "structure": {"cell": {"a": 7.913, "b": 7.995, "c": 9.309, "beta": 107.52}, "sites": [["K", "2e", 0.2311, 0.25, 0.0592], ["Mn", "2e", 0.7691, 0.25, 0.1979], ["In", "2e", 0.2395, 0.25, 0.5589], ["I", "2e", 0.5796, 0.25, 0.3943], ["I", "2e", 0.5827, 0.25, 0.9022], ["I", "4f", -0.0064, 0.0067, 0.7409]], "relaxed_in": "r²SCAN+U+rVV10 (U = 1.7 eV on Mn)", "starting_structure": "a calculated one from the Alexandria database"}, "ground_state": {"method": "r²SCAN+U+rVV10", "program": "dft", "energy_above_hull_meV_per_atom": 40, "magnetic_order": "antiferromagnetic"}, "notes_on_the_results": {"notes": ["They are fitted to E = −Σ J e·e over pairs of unit vectors, so a positive J favours parallel spins. There are 7 couplings, out to 9.3 Å, which take in those of longer bonds. The fit misses the energies by 0.02 meV per spin, where those energies span 1.3 meV per spin. So large a misfit could hide weak couplings that matter, so the results are rough. One of the orders lies 0.31 meV per spin below the calculated order.", "All of one atom's couplings add up to: Mn +0.16 meV. In such a sum each counts as positive where it favours this order. In the model, parallel spins lie 0.95 meV per spin above this order, with the structure held.", "Cooled in UppASD, the model ends in a spiral or canted state, 0.31 meV per spin below this order. That gain is 79.3% of the cooled state's energy. In that state the Mn–Mn pairs at 6.18 Å that are opposed in this order have a mean cosine of 0.00, and the Mn–Mn pairs at 8.00 Å that are parallel in this order have a mean cosine of −1.00.", "In a classical Monte Carlo (UppASD) the cooled state orders at 1.7 K, against 3.1 K in mean field. Since that state isn't the collinear order that was calculated, neither of its temperatures is given as a value. In one direction the order has next to no stiffness, so the Monte Carlo's figure depends much on the shape of the sample that was simulated, and isn't given as a value."]}, "run_times": {"this_property": ["r²SCAN+U+rVV10 single point, 17 runs (spin-polarised): from 9 s (28 atoms, 8 k-points) to 32 s (28 atoms, 12 k-points) on 16 vCPUs, summing to 5.8 min.", "UppASD, classical Heisenberg Monte Carlo temperature scan with the model's ground state (2 spins and 14 couplings per cell, supercells of some thousands of spins): 16 s on 16 vCPUs (Intel Xeon).", "Together these used 98 vCPU-minutes."]}}